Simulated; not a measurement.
{"formula": "HfTiCr4", "space_group": "F-43m", "property": "plasma frequency and Fermi velocity", "method": {"name": "r²SCAN", "program": "The DFT code and BoltzTraP2 26.3.1", "known_error": "In our tests on 28 metals, its plasma frequencies missed the measured ones by 13% in the median and were mostly too high, most of all in the magnets Fe and FeSn, at 1.7 and 2.6 times the measured."}, "notes": ["BoltzTraP2 interpolated the bands from 104 irreducible k-points. The sums over the Fermi surface are at 300 K, without spin–orbit coupling. The plasma frequency is Drude's, unscreened. All electrons are taken to have one mean free path λ, which isn't calculated. Correlations that make electrons heavier are left out.", "The remaining notes are on the crystal's structure and ground state.", "r²SCAN puts the magnetic metals Cr, Fe and Co too low in energy beside many of their compounds, so one that has been made can seem unstable, most of all where that element is among its competing phases."], "structure": {"cell": {"a": 6.943}, "sites": [["Hf", "4a", 0, 0, 0], ["Ti", "4c", 0.25, 0.25, 0.25], ["Cr", "16e", 0.6248, 0.6248, 0.6248]], "relaxed_in": "r²SCAN", "starting_structure": "a calculated one from the Alexandria database"}, "values": {"plasma_frequency_eV": 4.15, "rms_fermi_velocity_1e5_m_per_s": 4.37, "resistivity_times_mean_free_path_1e-16_ohm_m2": 13.2}, "ground_state": {"method": "r²SCAN", "program": "dft", "energy_above_hull_meV_per_atom": 100, "magnetic_order": "none"}, "notes_on_the_results": {"notes": ["On their own k-mesh, these sums have 0.48 states per eV and atom at the Fermi level."]}, "run_times": {"this_property": ["r²SCAN single point with band energies, 3 runs (6 atoms, 8×8×8 k-mesh): from 9 s (bands at 45 k-points) to 36 s (bands at 320 k-points) on 4 vCPUs (AMD EPYC), summing to 57 s.", "BoltzTraP2, band interpolation and Boltzmann transport, 2 runs (6 atoms, 6 bands): 5 s (45 irreducible k-points) and 5 s (104 irreducible k-points) on 4 vCPUs (AMD EPYC).", "Together these used 4.5 vCPU-minutes."]}}